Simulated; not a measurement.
{"series": "Crystals in I4/mmm with 2 Ru, 2 Si and 1 X in the primitive cell: Hall coefficients", "what_changes": "the element X, and at times its site or the structure's type", "about": "These values are gathered from the members' own records, and the series may have further members that aren't given here. A pair of members is compared in the methods that have both. The methods disagree on it if two put it in opposite orders, each by more than any stated margin, and it's otherwise too close to tell if one is within that margin. Signs are counted likewise. A percentage is null where the mean size is within the margin. Agreement between methods doesn't show that they're right.", "quantities": [{"quantity": "the mean weak-field Hall coefficient at 295 K, for equal mean free paths, in 1e-10 m³/C", "methods_and_checks": ["Plane-wave PAW DFT, on perfect crystals at zero pressure, some of which may really be disordered, or stable only at another pressure or temperature. The main method is r²SCAN. Every method takes the main one's 0 K lattice. The transport is semiclassical, and the scattering isn't calculated: all states are assumed to have equal paths. The mean is a third of the Hall tensor's trace, and is negative for electrons. Our Hall coefficients missed their lab check, which was fixed beforehand for equal paths. In 15 nonmagnetic compounds at room temperature, two of them silicides and none an aluminide, the main method's differed from the measured ones by a median 59%, with one sign wrong, and 5 of 14 elements' signs were wrong too. For equal times the compounds' differed by 57%, with no sign wrong. With the phonons' own scattering they differed by 39%, with no sign wrong, in the 14 that gave a value. Most of the measurements are of films or were read off figures, and three doubtful ones were left out. Other studies of three of our worst misses, which we looked for only afterwards, differ from those used by up to tenfold and lie nearer to ours, so these figures may overstate our errors up to twofold."], "members": [{"member": "YRu2Si2 (I4/mmm)", "r²SCAN": 1.72, "PBEsol": 1.39, "LAK": 1.67, "HSE06": 1.68, "r²SCAN with spin–orbit coupling": 1.73}, {"member": "LaRu2Si2 (I4/mmm)", "note": "In r²SCAN its ρλ differs 2.4-fold between directions, so a polycrystal's Hall coefficient can lie far from this mean.", "r²SCAN": 2.79, "PBEsol": 2.75, "LAK": 2.5, "HSE06": 2.65, "r²SCAN with spin–orbit coupling": 2.93}, {"member": "LuRu2Si2 (I4/mmm)", "r²SCAN": 1.57, "PBEsol": 1.44, "LAK": 1.56, "HSE06": 1.48, "r²SCAN with spin–orbit coupling": 1.57}], "agreement": {"margin": 0.05, "all methods": {"on_each_member's_sign": {"agree": 3, "disagree": 0}, "on_each_pair's_order": {"agree": 2, "disagree": 0, "too_close_to_tell": 1}}, "PBEsol against r²SCAN": {"on_each_member's_sign": {"agree": 3, "disagree": 0}, "on_each_pair's_order": {"agree": 2, "disagree": 0, "too_close_to_tell": 1}, "mean_difference": -0.167, "mean_absolute_difference_as_percent_of_the_mean_size": 8.2, "mean_absolute_difference_in_changes_between_members_as_percent_of_their_mean_size": 23.8}, "LAK against r²SCAN": {"on_each_member's_sign": {"agree": 3, "disagree": 0}, "on_each_pair's_order": {"agree": 3, "disagree": 0}, "mean_difference": -0.117, "mean_absolute_difference_as_percent_of_the_mean_size": 5.8, "mean_absolute_difference_in_changes_between_members_as_percent_of_their_mean_size": 23.0}, "HSE06 against r²SCAN": {"on_each_member's_sign": {"agree": 3, "disagree": 0}, "on_each_pair's_order": {"agree": 3, "disagree": 0}, "mean_difference": -0.09, "mean_absolute_difference_as_percent_of_the_mean_size": 4.4, "mean_absolute_difference_in_changes_between_members_as_percent_of_their_mean_size": 8.2}, "r²SCAN with spin–orbit coupling against r²SCAN": {"on_each_member's_sign": {"agree": 3, "disagree": 0}, "on_each_pair's_order": {"agree": 3, "disagree": 0}, "mean_difference": 0.05, "mean_absolute_difference_as_percent_of_the_mean_size": 2.5, "mean_absolute_difference_in_changes_between_members_as_percent_of_their_mean_size": 11.5}}}, {"quantity": "the mean weak-field Hall coefficient at 295 K, for equal relaxation times, in 1e-10 m³/C", "methods_and_checks": ["Plane-wave PAW DFT, on perfect crystals at zero pressure, some of which may really be disordered, or stable only at another pressure or temperature. The main method is r²SCAN. Every method takes the main one's 0 K lattice. The transport is semiclassical, and the scattering isn't calculated: all states are assumed to have equal times. The mean is a third of the Hall tensor's trace, and is negative for electrons. Our Hall coefficients missed their lab check, which was fixed beforehand for equal paths. In 15 nonmagnetic compounds at room temperature, two of them silicides and none an aluminide, the main method's differed from the measured ones by a median 59%, with one sign wrong, and 5 of 14 elements' signs were wrong too. For equal times the compounds' differed by 57%, with no sign wrong. With the phonons' own scattering they differed by 39%, with no sign wrong, in the 14 that gave a value. Most of the measurements are of films or were read off figures, and three doubtful ones were left out. Other studies of three of our worst misses, which we looked for only afterwards, differ from those used by up to tenfold and lie nearer to ours, so these figures may overstate our errors up to twofold."], "members": [{"member": "YRu2Si2 (I4/mmm)", "r²SCAN": 2.13, "PBEsol": 2.08, "LAK": 2.03, "HSE06": 1.79, "r²SCAN with spin–orbit coupling": 2.09}, {"member": "LaRu2Si2 (I4/mmm)", "note": "In r²SCAN its ρλ differs 2.4-fold between directions, so a polycrystal's Hall coefficient can lie far from this mean.", "r²SCAN": 4.23, "PBEsol": 4.26, "LAK": 4.09, "HSE06": 3.94, "r²SCAN with spin–orbit coupling": 4.47}, {"member": "LuRu2Si2 (I4/mmm)", "r²SCAN": 1.76, "PBEsol": 1.78, "LAK": 1.68, "HSE06": 1.39, "r²SCAN with spin–orbit coupling": 1.65}], "agreement": {"margin": 0.05, "all methods": {"on_each_member's_sign": {"agree": 3, "disagree": 0}, "on_each_pair's_order": {"agree": 3, "disagree": 0}}, "PBEsol against r²SCAN": {"on_each_member's_sign": {"agree": 3, "disagree": 0}, "on_each_pair's_order": {"agree": 3, "disagree": 0}, "mean_difference": 0.0, "mean_absolute_difference_as_percent_of_the_mean_size": 1.2, "mean_absolute_difference_in_changes_between_members_as_percent_of_their_mean_size": 3.2}, "LAK against r²SCAN": {"on_each_member's_sign": {"agree": 3, "disagree": 0}, "on_each_pair's_order": {"agree": 3, "disagree": 0}, "mean_difference": -0.107, "mean_absolute_difference_as_percent_of_the_mean_size": 3.9, "mean_absolute_difference_in_changes_between_members_as_percent_of_their_mean_size": 2.4}, "HSE06 against r²SCAN": {"on_each_member's_sign": {"agree": 3, "disagree": 0}, "on_each_pair's_order": {"agree": 3, "disagree": 0}, "mean_difference": -0.333, "mean_absolute_difference_as_percent_of_the_mean_size": 12.3, "mean_absolute_difference_in_changes_between_members_as_percent_of_their_mean_size": 3.2}, "r²SCAN with spin–orbit coupling against r²SCAN": {"on_each_member's_sign": {"agree": 3, "disagree": 0}, "on_each_pair's_order": {"agree": 3, "disagree": 0}, "mean_difference": 0.03, "mean_absolute_difference_as_percent_of_the_mean_size": 4.8, "mean_absolute_difference_in_changes_between_members_as_percent_of_their_mean_size": 14.2}}}, {"quantity": "the transverse magnetoresistance at 295 K, in 10 T and for a path of 10 nm, in %", "methods_and_checks": ["Plane-wave PAW DFT, on perfect crystals at zero pressure, some of which may really be disordered, or stable only at another pressure or temperature. The main method is r²SCAN. Every method takes the main one's 0 K lattice. The transport is semiclassical, and the scattering isn't calculated: all states are assumed to have equal paths. It's a mean over three axes at right angles, and has no lab check."], "members": [{"member": "YRu2Si2 (I4/mmm)", "r²SCAN": 0.36, "PBEsol": 0.45, "LAK": 0.37, "HSE06": 0.34, "r²SCAN with spin–orbit coupling": 0.35}, {"member": "LaRu2Si2 (I4/mmm)", "r²SCAN": 0.55, "PBEsol": 0.59, "LAK": 0.57, "HSE06": 0.58, "r²SCAN with spin–orbit coupling": 0.46}, {"member": "LuRu2Si2 (I4/mmm)", "r²SCAN": 0.38, "PBEsol": 0.45, "LAK": 0.39, "HSE06": 0.37, "r²SCAN with spin–orbit coupling": 0.36}], "agreement": {"margin": 0.01, "all methods": {"on_each_member's_sign": {"agree": 3, "disagree": 0}, "on_each_pair's_order": {"agree": 2, "disagree": 0, "too_close_to_tell": 1}}, "PBEsol against r²SCAN": {"on_each_member's_sign": {"agree": 3, "disagree": 0}, "on_each_pair's_order": {"agree": 2, "disagree": 0, "too_close_to_tell": 1}, "mean_difference": 0.0667, "mean_absolute_difference_as_percent_of_the_mean_size": 15.5, "mean_absolute_difference_in_changes_between_members_as_percent_of_their_mean_size": 26.3}, "LAK against r²SCAN": {"on_each_member's_sign": {"agree": 3, "disagree": 0}, "on_each_pair's_order": {"agree": 3, "disagree": 0}, "mean_difference": 0.0133, "mean_absolute_difference_as_percent_of_the_mean_size": 3.1, "mean_absolute_difference_in_changes_between_members_as_percent_of_their_mean_size": 5.3}, "HSE06 against r²SCAN": {"on_each_member's_sign": {"agree": 3, "disagree": 0}, "on_each_pair's_order": {"agree": 3, "disagree": 0}, "mean_difference": 0.0, "mean_absolute_difference_as_percent_of_the_mean_size": 4.7, "mean_absolute_difference_in_changes_between_members_as_percent_of_their_mean_size": 26.3}, "r²SCAN with spin–orbit coupling against r²SCAN": {"on_each_member's_sign": {"agree": 3, "disagree": 0}, "on_each_pair's_order": {"agree": 2, "disagree": 0, "too_close_to_tell": 1}, "mean_difference": -0.04, "mean_absolute_difference_as_percent_of_the_mean_size": 9.3, "mean_absolute_difference_in_changes_between_members_as_percent_of_their_mean_size": 42.1}}}]}